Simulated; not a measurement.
{"formula": "Rh2MnGa", "space_group": "Fm-3m", "property": "surface energy and work function", "of": {"face": "(1 1 0)", "termination": "Rh2MnGa, with Rh2MnGa at 2.13 Å beneath it as cut"}, "method": {"name": "r²SCAN on a slab", "program": "dft", "known_error": "In our r²SCAN tests on four faces of Fe and Ni, work functions were 0.25 to 1.0 eV too low, and Fe's mean surface energy matched measurement; other magnets' are untested."}, "notes": ["The slab was started in the crystal's magnetic order, and no other was tried at the face.", "The surface stress is rough: in our test on one face of a metal, it went from 0.8 to 1.9 N/m with the mesh and the thickness.", "The moments are sizes, for each element's outermost atoms, however deep those lie. Each is within a sphere whose radius is about 0.4 of its atom's shortest bond, so a change in that bond at the face changes the value by that alone.", "The cut breaks 15.6 Mn–Ga (3.01 Å), 15.6 Rh–Ga (2.60 Å), 15.6 Rh–Mn (2.61 Å) and 15.6 Rh–Rh (3.00 to 3.02 Å) bonds per nm², for the two new faces together.", "The slab is bare and stoichiometric. A learned potential (PET-OMat) chose its cut and starting positions, from which r²SCAN relaxed it. A reconstruction may have been missed, and no other thickness was tried.", "The remaining notes are on the crystal's structure and ground state.", "r²SCAN can give a metal moments that are too large, or that the real one lacks, and can choose the wrong order."], "caution": "The crystal's structure or ground state is in some doubt; see the notes after the results.", "structure": {"cell": {"a": 6.025}, "sites": [["Rh", "8c", 0.25, 0.25, 0.25], ["Mn", "4a", 0, 0, 0], ["Ga", "4b", 0.5, 0.5, 0.5]], "relaxed_in": "r²SCAN", "starting_structure": "a calculated one from the Open Quantum Materials Database", "slab": {"atoms": 40, "thickness_A": 10.6, "surface_cell": {"a": 7.37, "b": 7.39, "gamma": 70.6}}}, "values": {"surface_energy_J_per_m2": 1.92, "work_function_eV": 4.6, "tensile_surface_stress_averaged_over_directions_N_per_m": 2.7, "outer_atoms_move_out_from_slab_middle_A": {"Rh": -0.11, "Ga": 0.02, "Mn": 0.1}, "moment_within_spheres_of_topmost_atoms_μB": {"Mn": 4.07}, "their_moment_within_spheres_in_the_crystal_μB": {"Mn": 3.88}}, "ground_state": {"method": "r²SCAN", "program": "dft", "energy_above_hull_meV_per_atom": 0, "magnetic_order": "antiferromagnetic"}, "notes_on_the_results": {"notes": ["The remaining notes are on the crystal's structure and ground state.", "In its magnetic order, a distortion strains the crystal by up to 0.2%, which is averaged out in the structure that is given."]}, "run_times": {"this_property": ["The learned potential PET-OMat, first guess at the structure, which DFT may not use (8 atoms): 10 s on 4 vCPUs (Intel Xeon).", "The learned potential PET-OMat, screening and relaxations of candidate slabs, 3 runs (at most 96 atoms): from 45 s (1 face) to 68 s (8 faces) on 16 vCPUs, summing to 2.8 min.", "r²SCAN relaxation in a fixed cell, 5 runs (spin-polarised, cell with vacuum): from 43 s (16 atoms, 81 k-points, 4 steps) to 4.5 min (32 atoms, 45 k-points, 5 steps) on 16 vCPUs (Intel Xeon), summing to 11 min.", "r²SCAN single point, 9 runs (spin-polarised): from 18 s (8 atoms, 1,690 k-points) to 4.7 min (32 atoms, 104 k-points, cell with vacuum) on 16 vCPUs (Intel Xeon), summing to 19 min.", "Together these used 8.7 vCPU-hours.", "These runs were for 5 cuts of its faces together."]}}